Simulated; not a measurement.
{"formula": "PrNiSb2", "space_group": "P4/nmm", "property": "phonon spectrum", "method": {"name": "harmonic phonons by finite displacements in r²SCAN", "program": "Our DFT code for the forces and phonopy 4.13 for the interpolation, with our own scripts for the force constants and sums", "known_error": "In our tests of r²SCAN, 11 of 136 crystals with a measured structure had an imaginary mode, and in 7 crystals whose lowest mode was at 20i to 73i cm⁻¹, VASP's lay within 9 cm⁻¹ of it."}, "notes": ["The force constants are from frozen waves at 7 distinct wavevectors, on a superlattice that is at least 12 Å across.", "The electrons are smeared by 0.15 eV, which weakens any anomaly that comes from the Fermi surface.", "The zone's boundary is listed only where a wave doubles the cell.", "In a metal an imaginary mode can depend on the functional: in our test on a compound without moments, one of about 70i cm⁻¹ in r²SCAN was a real 75 in PBEsol.", "The k-points can move a metal's low modes far: in our tests a denser mesh raised one by half in one metal, and made a large imaginary one real in another.", "The dispersion's lines are in the reciprocal axes of the conventional cell, and run from Γ up to the wave that doubles the primitive cell. A point with * is interpolated, which is least sure for the lowest branches, and can make a real mode imaginary.", "A negative frequency is an imaginary one.", "Wavevectors q are in the reciprocal axes of the conventional cell.", "Our tests of these vibrations against measurement had no crystal with a partly filled 4f shell in the core.", "The values leave out spin–orbit coupling.", "The remaining notes are on the crystal's structure and ground state.", "Pr is calculated as trivalent, with its 4f electrons held in the core, so their moment and levels are left out. Its PAW file is pslibrary's, regenerated with an added f projector that was set by agreement with VASP.", "The ground state's values with spin–orbit coupling are our DFT code's without it, plus the changes that VASP finds in r²SCAN, since our DFT code can't add it with our PAW files that hold 4f electrons in the core."], "caution": "Some of these results are doubtful; see the notes after them.", "structure": {"origin_choice": 2, "cell": {"a": 4.397, "c": 9.921}, "sites": [["Pr", "2c", 0.25, 0.25, 0.2428], ["Ni", "2a", 0.75, 0.25, 0], ["Sb", "2b", 0.75, 0.25, 0.5], ["Sb", "2c", 0.25, 0.25, 0.8734]], "relaxed_in": "r²SCAN", "starting_structure": "a calculated one from the Materials Project"}, "values": {"has_imaginary_modes": true, "most_imaginary_frequency_cm-1": -36, "most_imaginary_at": "q = (1/4, 1/4, 1/4)", "highest_frequency_cm-1": 207, "optical_frequencies_at_gamma_cm-1": [-22, -22, 62, 62, 78, 78, 92, 105, 106, 106, 112, 114, 114, 136, 136, 156, 179, 204, 204, 207, 207], "frequencies_at_zone_boundary_cm-1": {"Z": [-24, -24, 30, 30, 49, 49, 57, 62, 90, 90, 96, 96, 111, 116, 118, 118, 126, 139, 157, 181, 204, 204, 207, 207], "M": [-14, -14, 69, 69, 72, 72, 82, 82, 90, 90, 97, 97, 116, 116, 125, 125, 161, 161, 162, 162, 164, 164, 193, 193], "A": [-4, -4, 69, 69, 71, 71, 84, 84, 91, 91, 94, 94, 116, 116, 124, 124, 162, 162, 162, 162, 165, 165, 193, 193], "X": [54, 54, 62, 62, 81, 81, 94, 94, 106, 106, 116, 116, 118, 118, 123, 123, 134, 134, 183, 183, 187, 187, 204, 204], "R": [54, 54, 64, 64, 81, 81, 93, 93, 104, 104, 116, 116, 116, 116, 125, 125, 135, 135, 184, 184, 187, 187, 204, 204]}, "dispersion_cm-1": {"(ζ, 0, 0)": {"ζ = 0": [-22, -22, 0, 0, 0, 62, 62, 78, 78, 92, 105, 106, 106, 112, 114, 114, 136, 136, 156, 179, 204, 204, 207, 207], "ζ = 1/12*": [-22, -18, 17, 26, 27, 64, 64, 79, 80, 92, 104, 107, 109, 111, 114, 115, 136, 137, 156, 178, 204, 204, 207, 207], "ζ = 1/8*": [-22, -6, 25, 39, 40, 67, 67, 78, 81, 93, 102, 109, 111, 112, 114, 115, 136, 138, 157, 178, 204, 204, 206, 207], "ζ = 1/4*": [-11, 38, 46, 68, 69, 76, 79, 79, 88, 97, 102, 109, 113, 113, 118, 121, 135, 136, 162, 176, 202, 202, 203, 206], "ζ = 3/8*": [34, 57, 58, 66, 69, 89, 92, 93, 98, 102, 110, 111, 113, 117, 123, 125, 132, 136, 172, 178, 194, 196, 203, 205], "ζ = 1/2": [54, 54, 62, 62, 81, 81, 94, 94, 106, 106, 116, 116, 118, 118, 123, 123, 134, 134, 183, 183, 187, 187, 204, 204]}, "(ζ, ζ, 0)": {"ζ = 0": [-22, -22, 0, 0, 0, 62, 62, 78, 78, 92, 105, 106, 106, 112, 114, 114, 136, 136, 156, 179, 204, 204, 207, 207], "ζ = 1/8*": [-31, 30, 40, 43, 55, 65, 74, 75, 88, 89, 104, 106, 111, 113, 115, 118, 135, 139, 156, 176, 202, 205, 205, 206], "ζ = 1/4*": [-36, 53, 61, 63, 72, 74, 80, 90, 93, 98, 106, 106, 116, 118, 119, 121, 133, 143, 158, 170, 198, 198, 199, 201], "ζ = 3/8*": [-30, 38, 65, 72, 75, 83, 87, 89, 90, 90, 97, 104, 116, 117, 123, 129, 137, 151, 162, 164, 180, 184, 194, 195], "ζ = 1/2": [-14, -14, 69, 69, 72, 72, 82, 82, 90, 90, 97, 97, 116, 116, 125, 125, 161, 161, 162, 162, 164, 164, 193, 193]}, "(0, 0, ζ)": {"ζ = 0": [-22, -22, 0, 0, 0, 62, 62, 78, 78, 92, 105, 106, 106, 112, 114, 114, 136, 136, 156, 179, 204, 204, 207, 207], "ζ = 1/8*": [-23, -23, 11, 11, 16, 60, 60, 80, 80, 89, 105, 105, 107, 112, 115, 115, 134, 138, 156, 179, 204, 204, 207, 207], "ζ = 1/4*": [-24, -24, 20, 20, 31, 56, 56, 81, 83, 83, 102, 102, 111, 112, 117, 117, 131, 139, 157, 180, 204, 204, 207, 207], "ζ = 3/8*": [-24, -24, 27, 27, 46, 52, 52, 72, 87, 87, 98, 98, 111, 115, 118, 118, 128, 139, 157, 180, 204, 204, 207, 207], "ζ = 1/2": [-24, -24, 30, 30, 49, 49, 57, 62, 90, 90, 96, 96, 111, 116, 118, 118, 126, 139, 157, 181, 204, 204, 207, 207]}}, "density_of_states": {"bin_width_cm-1": 20, "percent_of_modes": [1, 2, 6, 12, 17, 19, 13, 3, 8, 9, 8], "percent_imaginary": 3.0}, "mean_frequency_cm-1": null, "zero_point_energy_meV_per_atom": null, "vibrational_entropy_J_per_K_mol_atoms": null, "isochoric_heat_capacity_J_per_K_mol_atoms": null}, "ground_state": {"method": "r²SCAN", "program": "our DFT code", "energy_above_hull_meV_per_atom": 44, "magnetic_order_without_4f_moments": "none"}, "notes_on_the_results": {"notes": ["The imaginary modes weren't calculated again with more k-points, although too few can make one where the bands are steep.", "There are imaginary modes at 5 of the 7 wavevectors that were calculated. The lowest calculated mode is 36i cm⁻¹ at q = (1/4, 1/4, 1/4). It has 49% of its kinetic energy on Sb and 48% on Ni. Ni moves furthest. So the crystal, as calculated, would distort at 0 K, unless zero-point motion prevents it. Heat can make such a structure stable, which harmonic phonons can't show.", "The sums over the modes don't count as values, since they need every mode to be real. With every imaginary mode, which is 3.0% of all, taken as a real one of the same size, the sums over the zone give a mean frequency of 116 cm⁻¹, a zero-point energy of 21.6 meV per atom, and at 298 K an entropy of 42.8 and a heat capacity of 24.2 J/(K·mol of atoms)."]}, "run_times": {"this_property": ["Our DFT code, r²SCAN single point (8 atoms, 512 k-points): 29 s on 4 vCPUs (Intel Xeon).", "Our DFT code, r²SCAN single point, 30 runs: from 30 s (8 atoms, 512 k-points) to 6.1 min (16 atoms, 256 k-points) on 16 vCPUs (Intel Xeon), summing to 65 min.", "phonopy, phonon spectrum and thermal properties from given force constants (8 atoms): 2 s on 4 vCPUs (AMD EPYC).", "phonopy, phonon density of states from given force constants (8 atoms): 2 s on 4 vCPUs (AMD EPYC).", "phonopy, phonon dispersion from given force constants (8 atoms): 1 s on 4 vCPUs (AMD EPYC).", "Together these used 17 vCPU-hours."]}}